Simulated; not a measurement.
{"material": "amorphous Al₆₀La₄₀ oxynitride with 44% N", "family": "silicate glasses and oxynitrides", "design": {"base": "Al", "second": "La", "second_percent": 40, "third": null, "third_percent": 0, "fourth": null, "fourth_percent": 0, "nitrogen": 44}, "nominal_atomic_percent": {"Al": 26.91, "La": 17.94, "N": 24.26, "O": 30.88}, "method": "One cell of this glass, which learned potentials quenched from the melt and DFT then relaxed. One cell's values scatter about the glass's. Springs kept the hot anions from pairing. So fast a quench leaves more disorder than a real glass has, and the composition may really crystallise or unmix. VASP then calculated the cells in r²SCAN+rVV10 at one k-point, without spin. A learned potential proposes how the ions follow a strain or a field, and directions in which it slides are pinned. That can leave one cell's modulus a fifth too high. The moduli are Voigt's averages, an upper bound. Neighbours are counted within 1.32 times the cation's usual distance to its three nearest anions, and their means are over the cations. The mean bond length averages each kind of bond's median. The formation energy is from the elements' crystals and molecules, with no correction. The electrons' responses are plain r²SCAN's. The spectrum is of independent electrons on a finer mesh, with the empty bands raised by HSE06's shift. Tauc's line is fitted where α is 30,000 to 200,000 per cm, and no gap is given where it ends well below the cells' lowest transitions. The index is at 633 nm, from ε∞ in a finite field, with that spectrum's dispersion.", "check_against_measurements": {"summary": "Against measurements on dense films and bulk glasses of oxides and oxynitrides, this method's mean error, and its root-mean-square error in a change, were: density 1% low and 5% (45 cases); Young's modulus 18% low and 21% (29 cases); index 1% high and 3% (34 cases); dielectric constant κ 3% low and 37% (76 cases); Tauc gap 13% low and 23% (31 cases, and 1 with no value). Over amorphous materials of all sorts, they were 1% high and 2% for 50 bond lengths, and 1% high and 13% for 53 coordination numbers. No formation energy or thermal conductivity was compared.", "properties": {"density": {"bar": "met", "least_change_taken_as_resolved": "12%"}, "Young's modulus": {"bar": "missed, with an error in a change of 21% (23% among films), against a bar of 11% and 64% for predicting no change", "least_change_taken_as_resolved": "26%"}, "refractive index": {"bar": "missed, with an error in a change of 4.1% among films, against a bar of 3.5% and 19% for predicting no change", "least_change_taken_as_resolved": "7%"}, "dielectric constant κ": {"bar": "missed, with an error in a change of 37% (45% among films), against a bar of 15% and 90% for predicting no change", "least_change_taken_as_resolved": "57%"}, "Tauc gap": {"bar": "missed, with an error in a change of 23%, against a bar of 9% and 39% for predicting no change", "least_change_taken_as_resolved": "26%"}, "mean bond length": {"bar": "missed, with an error in a change of 2.7% among films, against a bar of 2% and 22% for predicting no change", "least_change_taken_as_resolved": "4%"}, "mean coordination number": {"bar": "missed, with an error in a change of 13% (15% among films), against a bar of 10% and 69% for predicting no change", "least_change_taken_as_resolved": "17%"}}}, "known_limit": "In the comparison with measurements, five of nine films with much La or Zr had a calculated κ of 1.6 to 1.8 times the measured one, though two of LaLuO₃ had a third too little. So a rise in κ that comes from adding either may not be real.", "atoms_in_the_cell": {"Al": 26, "La": 18, "N": 24, "O": 30}, "density_g_per_cm3": 4.722, "youngs_modulus_gpa": 110.486, "mean_coordination": 5.023, "mean_bond_length_angstrom": 2.208, "formation_energy_ev_per_atom": -2.513, "static_dielectric_constant": 19.148, "refractive_index": 2.098, "tauc_gap_ev": 3.696, "bulk_modulus_gpa": 93.688, "shear_modulus_gpa": 42.382, "electronic_dielectric_constant": 4.214, "hse06_gap_between_levels_at_gamma_ev": 3.112, "failures": [], "structure_from_the_learned_potential": {"cubic_cell_side_angstrom": 11.244, "positions_angstrom": {"Al": [[3.456, 7.917, 9.59], [7.442, 0.629, 1.246], [9.268, 7.531, 1.533], [10.374, 1.573, 8.353], [5.743, 6.358, 5.501], [7.647, 10.09, 6.863], [6.853, 0.433, 4.883], [7.5, 5.673, 0.73], [3.342, 4.523, 6.084], [7.679, 2.168, 7.101], [8.347, 5.014, 5.938], [2.228, 6.616, 7.702], [9.735, 11.107, 5.915], [1.043, 9.286, 0.882], [2.402, 2.929, 3.57], [3.609, 9.282, 0.636], [8.913, 6.168, 3.742], [3.754, 8.398, 3.17], [3.206, 4.41, 9.419], [6.173, 8.744, 0.493], [10.06, 9.034, 4.526], [0.445, 3.548, 9.918], [6.105, 3.538, 0.052], [8.796, 4.364, 9.199], [10.715, 0.795, 0.1], [9.208, 0.071, 2.919]], "La": [[1.542, 10.567, 8.471], [7.081, 7.399, 9.013], [3.421, 5.442, 1.167], [0.391, 6.678, 10.561], [1.577, 10.651, 4.208], [10.208, 7.233, 7.076], [6.873, 8.63, 3.679], [5.554, 0.143, 9.9], [3.966, 1.577, 6.792], [5.807, 4.501, 8.121], [9.111, 9.663, 10.464], [2.586, 1.716, 0.035], [0.429, 3.903, 6.263], [10.726, 4.002, 1.749], [4.607, 0.208, 2.636], [1.065, 6.549, 3.853], [4.239, 9.001, 6.413], [6.001, 3.779, 3.786]], "N": [[4.988, 8.74, 10.308], [0.499, 2.727, 8.331], [5.06, 8.893, 1.937], [2.239, 8.359, 10.953], [7.348, 4.648, 10.353], [2.058, 5.774, 6.034], [10.605, 8.47, 0.673], [10.349, 10.889, 4.182], [7.373, 0.039, 3.138], [8.351, 5.474, 7.738], [5.059, 4.699, 5.708], [9.122, 9.288, 6.131], [9.316, 0.638, 1.228], [7.611, 7.584, 0.492], [10.004, 5.458, 5.117], [2.53, 8.461, 7.987], [7.301, 5.99, 4.614], [3.579, 6.141, 9.02], [8.092, 0.621, 6.269], [1.974, 4.159, 10.696], [8.972, 5.632, 1.918], [9.197, 7.993, 3.324], [6.204, 1.803, 0.648], [2.271, 9.383, 2.285]], "O": [[4.627, 3.658, 10.282], [3.432, 3.708, 7.76], [5.841, 7.155, 7.089], [0.423, 8.495, 5.013], [10.879, 0.438, 7.066], [8.876, 2.627, 8.364], [10.211, 0.402, 9.677], [7.664, 3.386, 5.832], [9.46, 7.867, 9.166], [10.258, 4.566, 10.207], [3.14, 6.742, 2.954], [0.855, 5.747, 1.559], [0.888, 10.988, 0.212], [6.311, 10.091, 5.654], [3.92, 11.064, 0.44], [2.685, 2.988, 5.341], [4.92, 7.629, 4.577], [0.821, 3.701, 3.632], [0.206, 2.358, 0.081], [6.02, 4.825, 1.401], [7.017, 10.367, 0.317], [3.712, 3.702, 2.688], [2.469, 1.292, 2.901], [2.649, 10.976, 6.493], [6.09, 2.083, 7.913], [3.323, 0.73, 9.127], [5.462, 1.497, 4.717], [7.225, 9.838, 8.531], [3.853, 9.887, 4.283], [0.598, 6.136, 8.274]]}}, "structure_relaxed_by_dft": {"cubic_cell_side_angstrom": 11.221, "positions_angstrom": {"Al": [[3.451, 7.881, 9.585], [7.448, 0.651, 1.243], [9.243, 7.503, 1.537], [10.341, 1.579, 8.32], [5.722, 6.368, 5.504], [7.629, 10.089, 6.857], [6.836, 0.458, 4.87], [7.478, 5.658, 0.719], [3.314, 4.513, 6.084], [7.657, 2.18, 7.068], [8.318, 5.026, 5.932], [2.22, 6.583, 7.698], [9.716, 11.076, 5.897], [1.073, 9.229, 0.881], [2.379, 2.913, 3.555], [3.64, 9.234, 0.64], [8.873, 6.162, 3.736], [3.748, 8.394, 3.171], [3.175, 4.413, 9.394], [6.185, 8.721, 0.48], [10.024, 9.01, 4.505], [0.441, 3.53, 9.903], [6.064, 3.53, 0.06], [8.76, 4.339, 9.185], [10.737, 0.787, 0.086], [9.199, 0.082, 2.908]], "La": [[1.518, 10.583, 8.464], [7.15, 7.381, 8.97], [3.377, 5.491, 1.118], [0.356, 6.628, 10.558], [1.575, 10.623, 4.188], [10.289, 7.225, 7.033], [6.843, 8.625, 3.702], [5.572, 0.128, 9.87], [3.96, 1.582, 6.785], [5.761, 4.526, 8.116], [9.144, 9.65, 10.473], [2.675, 1.763, 0.032], [0.391, 3.886, 6.248], [10.652, 3.925, 1.745], [4.612, 0.223, 2.618], [1.042, 6.485, 3.827], [4.198, 8.995, 6.427], [5.941, 3.808, 3.771]], "N": [[4.972, 8.735, 10.291], [0.505, 2.718, 8.312], [5.076, 8.848, 1.932], [2.281, 8.214, 11.014], [7.3, 4.63, 10.324], [2.032, 5.768, 6.024], [10.604, 8.432, 0.719], [10.331, 10.854, 4.17], [7.363, 0.05, 3.126], [8.329, 5.477, 7.738], [5.036, 4.71, 5.727], [9.088, 9.264, 6.111], [9.328, 0.684, 1.226], [7.621, 7.559, 0.45], [9.973, 5.473, 5.115], [2.457, 8.435, 8.013], [7.267, 5.993, 4.611], [3.62, 6.122, 8.968], [8.086, 0.631, 6.247], [1.931, 4.232, 10.663], [8.935, 5.608, 1.92], [9.137, 7.983, 3.314], [6.181, 1.798, 0.656], [2.304, 9.402, 2.273]], "O": [[4.551, 3.617, 10.307], [3.411, 3.704, 7.752], [5.86, 7.197, 7.068], [0.4, 8.442, 4.985], [10.859, 0.441, 7.042], [8.856, 2.643, 8.324], [10.167, 0.433, 9.652], [7.679, 3.385, 5.787], [9.563, 7.887, 9.125], [10.2, 4.496, 10.233], [3.116, 6.748, 2.952], [0.826, 5.673, 1.582], [0.877, 10.881, 0.107], [6.269, 10.112, 5.677], [3.91, 11.028, 0.423], [2.678, 2.991, 5.318], [4.886, 7.622, 4.587], [0.773, 3.636, 3.622], [0.293, 2.326, 0.09], [5.988, 4.83, 1.392], [7.041, 10.343, 0.337], [3.659, 3.703, 2.643], [2.463, 1.281, 2.883], [2.633, 10.955, 6.47], [6.08, 2.082, 7.894], [3.37, 0.716, 9.081], [5.452, 1.528, 4.692], [7.21, 9.849, 8.532], [3.87, 9.881, 4.279], [0.614, 6.029, 8.28]]}}, "run_times": ["melt and quench on the learned potential PET-MAD-S 1.6 (with VASP's single points, to correct its pressure), 6 runs (96 to 98 atoms): 2,959 to 7,155 s each on 4 vCPUs (AMD EPYC, Intel Xeon).", "r²SCAN+rVV10 relaxation in VASP, 6 runs (96 to 98 atoms): 508 to 1,151 s each on 16 vCPUs (AMD EPYC, Intel Xeon).", "r²SCAN response to a field in VASP, 4 runs (96 to 98 atoms): 2,121 to 3,427 s each on 16 vCPUs (AMD EPYC).", "r²SCAN+rVV10 force constants in VASP, 4 runs (96 to 98 atoms): 994 to 1,428 s each on 16 vCPUs (AMD EPYC).", "r²SCAN+rVV10 elastic constants in VASP, 6 runs (96 to 98 atoms): 945 to 1,803 s each on 16 vCPUs (AMD EPYC, Intel Xeon).", "HSE06 levels in VASP, 4 runs (96 to 98 atoms): 234 to 393 s each on 16 vCPUs (AMD EPYC, Intel Xeon).", "r²SCAN optical spectrum in VASP, 4 runs (96 to 98 atoms): 562 to 1,190 s each on 16 vCPUs (AMD EPYC, Intel Xeon)."]}